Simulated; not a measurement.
{"formula": "Sc2Cr3Ge4", "space_group": "P2_1/c", "property": "relaxed structure and formation energy", "method": {"name": "r²SCAN", "program": "dft", "known_error": "On magnetic metals in our tests, it missed measured formation enthalpies by 0.08 eV per atom and volumes by 2% on average. Its competing phases and elements may have used any of our builds. Put on one zero, their energies agreed within 0.13 meV per atom in nine of ten, but about one magnetic run in fifty ended in another state."}, "notes": ["A learned potential took the relaxation's first steps, and DFT finished it. No distortion of lower symmetry was looked for, except any that an order of spins or orbitals brings, so the crystal may be unstable against one.", "In our tests the cohesive energies of 22 transition metals missed by 0.4 eV per atom on average, and a compound carries its elements' errors in proportion.", "The states at the Fermi level are averaged over about 0.1 eV.", "A label such as Cr1 counts that element's sites, in the structure's order.", "Our list of phases has no other structure of this formula, so none was compared.", "r²SCAN puts the magnetic metals Cr, Fe and Co too low in energy beside many of their compounds, so one that has been made can seem unstable, most of all where that element is among its competing phases. In our tests, the formation energies of CoSb, Co₂P, Zr₂Co, HfCo₂, FeGe, FeSi and Cr₃Si lay about 0.1 to 0.2 eV per atom above measured ones, but those of Pt's alloys with Cr or Fe (CrPt₃, FePt, FePt₃ and Fe₃Pt) lay about as far below.", "A non-collinear magnetic order, of which none was calculated, may be lower.", "r²SCAN can give a metal moments that are too large, or that the real one lacks, and can choose the wrong order.", "r²SCAN's large moments on Cr made several metals' volumes over 5% too large in our tests."], "caution": "Some of these results are doubtful; see the notes after them.", "structure": {"cell": {"a": 6.851, "b": 6.864, "c": 6.699, "beta": 109.81}, "sites": [["Sc", "4e", 0.3098, 0.1755, 0.4404], ["Cr", "2a", 0, 0, 0], ["Cr", "4e", 0.2549, 0.6582, 0.2535], ["Ge", "4e", 0.0022, 0.6349, 0.8656], ["Ge", "4e", 0.4134, 0.5461, 0.6479]], "relaxed_in": "r²SCAN", "before_relaxation": {"source": "a calculated one from the Alexandria database", "space_group": "P2_1/c", "cell": {"a": 6.679, "b": 6.672, "c": 6.581, "beta": 109.97}, "sites": [["Sc", "4e", 0.312, 0.17, 0.4483], ["Cr", "2a", 0, 0, 0], ["Cr", "4e", 0.2538, 0.6603, 0.2498], ["Ge", "4e", 0.0016, 0.6398, 0.8626], ["Ge", "4e", 0.4064, 0.5451, 0.6406]]}}, "values": {"formation_energy_eV_per_atom": -0.457, "energy_above_hull_meV_per_atom": 0, "cohesive_energy_eV_per_atom": 4.24, "band_gap_eV": 0.0, "states_at_fermi_level_per_eV_per_atom": 0.5, "unenhanced_sommerfeld_coefficient_mJ_per_K2_per_mol_of_atoms": 1.17, "density_g_per_cm3": 6.01, "volume_Å3_per_atom": 16.47, "magnetic_order": "antiferromagnetic", "kind_of_order_is_decided_in_this_method": false, "net_moment_μB_per_formula_unit": 0.0, "dimensions_of_bonding": 3, "is_polar": false, "nearest_neighbours_Å": {"Cr–Ge": 2.51, "Sc–Ge": 2.74}, "neighbours": {"Sc": "7 Ge at 2.74 to 2.92 Å, 5 Cr at 3.19 to 3.52 Å and 3 Sc (1 at 3.44 and 2 at 3.50 Å)", "Cr1": "6 Ge (2 at 2.61, 2 at 2.66 and 2 at 2.68 Å), 4 Cr (2 at 2.99 and 2 at 3.07 Å) and 4 Sc (2 at 3.19 and 2 at 3.23 Å)", "Cr2": "6 Ge at 2.51 to 2.61 Å, 2 Cr at 2.99 and 3.07 Å and 2 Sc at 3.20 and 3.21 Å", "Ge1": "5 Cr at 2.54 to 2.66 Å, 1 Ge at 2.59 Å and 3 Sc (1 at 2.74, 1 at 2.87 and 1 at 2.92 Å)", "Ge2": "4 Cr at 2.51 to 2.68 Å, 1 Ge at 2.71 Å and 4 Sc at 2.76 to 2.91 Å"}, "lowest_mixture_of_other_formulas": [{"formula": "ScCrGe2", "space_group": "Pbam", "share_of_atoms": 0.889, "formation_energy_eV_per_atom": -0.509, "structure_is_from": "the Materials Project"}, {"formula": "Cr", "share_of_atoms": 0.111}], "energy_above_that_mixture_meV_per_atom": -4}, "notes_on_the_results": {"notes": ["The hull is built from a list of measured and predicted phases of these elements, in the same method. Most of those were relaxed by a learned potential and then loosely by DFT, which in a few left the potential's cell as it was. Where a further search of such a phase's structure and magnetic order ended lower and lowers the hull, that result counts.", "The formation energy is relative to hcp Sc (ferromagnetic in r²SCAN, unlike the real metal; the moments lower that metal by about 40 meV per Sc atom), antiferromagnetic bcc Cr and diamond Ge.", "The magnetic order is undecided, since the lowest states are too close to rank with confidence.", "In its magnetic order, a distortion shifts atoms by up to 0.09 Å, which is averaged out in the structure that is given."]}, "run_times": {"relaxation_and_ground_state": ["The learned potential PET-OMat, first guess at the structure, which DFT may not use (18 atoms): 12 s on 4 vCPUs (AMD EPYC).", "r²SCAN single point (18 atoms, 36 k-points, spin-polarised): 46 s on 4 vCPUs (Intel Xeon).", "r²SCAN single point, 41 runs: from 13 s to 1.9 min (both of those: 18 atoms, 150 k-points, spin-polarised, light settings) on 16 vCPUs, summing to 27 min.", "r²SCAN relaxation, 8 runs (spin-polarised): from 29 s to 1.9 min (both of those: 18 atoms, 150 k-points, 6 steps) on 16 vCPUs, summing to 10 min.", "r²SCAN single point with band energies (18 atoms, 336 k-points, bands at 415 k-points, spin-polarised): 4.0 min on 16 vCPUs (Intel Xeon).", "Together these used 11 vCPU-hours."]}}